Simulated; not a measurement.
{"formula": "Cr0.5Nb1.5GaC", "space_group": "P6_3/mmc", "property": "random alloy", "of": {"alloy": "(Cr1-xNbx)2GaC", "x": 0.75}, "method": {"name": "r²SCAN on a special quasirandom cell of 64 atoms, at 0 K and without the entropy of mixing", "program": "The DFT code, and icet 4.0 for the arrangement", "known_error": "We have no test on such alloys, and in our tests on eight alloys of two metals, the mixing energy missed the measured or fitted one by 17 meV per atom on average, and by 48 in Cu–Au."}, "notes": ["In our tests on metals, r²SCAN made strong magnets' moments 14% too large on average, and gave moments to many that have no magnetic order, which can also shift a mixing energy.", "The distances are means over each shared site's 3 nearest atoms.", "r²SCAN puts the magnetic metals Cr, Fe and Co too low in energy beside many of their compounds, so one that has been made can seem unstable, most of all where that element is among its competing phases. In our tests, the formation energies of CoSb, Co₂P, Zr₂Co, HfCo₂, FeGe, FeSi and Cr₃Si lay about 0.1 to 0.2 eV per atom above measured ones, but those of Pt's alloys with Cr or Fe (CrPt₃, FePt, FePt₃ and Fe₃Pt) lay about as far below."], "values": {"mixing_energy_meV_per_atom": 38.7, "interaction_parameter_eV_per_shared_site": 0.413, "formation_energy_eV_per_atom": -0.441, "net_spin_moment_μB_per_atom": null, "mean_sizes_of_spin_moments_in_atomic_spheres_μB": {"Cr": 1.97}, "density_g_per_cm3": 7.39, "volume_Å3_per_atom": 13.88, "volume_above_vegards_law_percent": 0.8, "mean_nearest_neighbour_distances_Å": {"Cr–C": 2.07, "Nb–C": 2.17}}, "structure": {"cell": {"a": 3.102, "c": 13.324}, "sites": [[{"Cr": 0.25, "Nb": 0.75}, "4f", "1/3", "2/3", 0.5885], ["Ga", "2c", "1/3", "2/3", 0.25], ["C", "2a", 0, 0, 0]], "relaxed_in": "r²SCAN", "starting_structure": "one between the relaxed Cr2GaC and Nb2GaC, both begun in the structure of Cr2GaC, which is a calculated one from the Materials Project"}, "ground_state": {"method": "r²SCAN", "program": "dft", "energy_above_hull_meV_per_atom": 72}, "notes_on_the_results": {"notes": ["Among measured and predicted phases the hull is of Nb3GaC2 (P6_3/mmc) and CrGa (P4/mmm), and lies 33 meV per atom below the end members in this structure, from which the mixing energy is taken.", "The mixing energy takes the end members on the cell's own k-points, and would be 38.1 meV per atom with them on their usual meshes. In our tests on small cells of metals, the k-points left errors of up to 4 meV per atom in the mixing energy.", "The cell's spins were started in the antiferromagnetic order that was found for Cr2GaC. No other start was tried, so a lower state may exist, and a real alloy's spins may be disordered. The mixing energy is taken from each end member's own lowest state, which for Nb2GaC has no moments.", "The structure is the supercell's average, in Cr2GaC's symmetry, and the atoms lie up to 0.22 Å from its sites. A learned potential took the relaxation's first steps, and DFT finished it.", "The formation energy is relative to antiferromagnetic bcc Cr, bcc Nb, α-Ga and graphite.", "The cell's net moment of 0.01 μB per atom doesn't count as a value, since it may depend on this one arrangement, and on how its spins were started."]}, "run_times": {"this_property": ["r²SCAN single point, 17 runs (8 atoms): from 6 s (128 k-points, spin-polarised) to 20 s (1,156 k-points, spin-polarised) on 4 vCPUs (AMD EPYC), summing to 3.7 min.", "r²SCAN single point, 5 runs (16 atoms, spin-polarised, light settings): from 6 s (294 k-points) to 20 s (392 k-points) on 16 vCPUs (AMD EPYC), summing to 61 s.", "r²SCAN relaxation (8 atoms, 507 k-points, spin-polarised, 9 steps): 27 s on 4 vCPUs (Intel Xeon 6975P-C).", "r²SCAN relaxation, 6 runs (spin-polarised): from 11 s (8 atoms, 507 k-points, 5 steps) to 26 s (16 atoms, 216 k-points, 7 steps) on 16 vCPUs (AMD EPYC), summing to 92 s.", "r²SCAN relaxation, with its SCF unconverged, 2 runs (8 atoms, 507 k-points, spin-polarised): 39 to 58 s each on 16 vCPUs (AMD EPYC).", "r²SCAN relaxation, 2 runs (8 atoms, 507 k-points, spin-polarised): 70 s (5 steps) and 3.0 min (6 steps) on 16 vCPUs (AMD EPYC).", "r²SCAN single point with band energies (8 atoms, 1,156 k-points, bands at 216 k-points, spin-polarised): 17 s on 16 vCPUs (AMD EPYC).", "The learned potential PET-MAD, first guess at the structure, which DFT may not use (8 atoms): 17 s on 4 vCPUs (Intel Xeon).", "r²SCAN single point, 12 runs (8 atoms): from 6 s (441 k-points, spin-polarised, light settings) to 2.2 min (960 k-points, spin-polarised) on 4 vCPUs, summing to 4.6 min.", "r²SCAN single point, 3 runs (spin-polarised): from 11 s (16 atoms, 294 k-points, light settings) to 7.9 min (64 atoms, 120 k-points) on 16 vCPUs (AMD EPYC), summing to 8.3 min.", "r²SCAN relaxation (8 atoms, 432 k-points, 5 steps): 9 s on 4 vCPUs (AMD EPYC).", "r²SCAN relaxation (64 atoms, 60 k-points, spin-polarised, 5 steps): 6.3 min on 16 vCPUs (AMD EPYC).", "r²SCAN single point with band energies (8 atoms, 441 k-points, bands at 164 k-points): 24 s on 4 vCPUs (AMD EPYC).", "The learned potential PET-OMat, relaxations of the shaken end members, with the choice of their supercell (64 atoms): 17 s on 4 vCPUs (Intel Xeon).", "icet and the learned potential PET-OMat, search for a special quasirandom structure, and its relaxation to start DFT from (64 atoms): 24 s on 4 vCPUs (Intel Xeon).", "Together these used 6.9 vCPU-hours.", "Its runs, timed or not, include those on its pure end members."]}}